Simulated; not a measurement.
{"material": "amorphous Si₀.₈Al₀.₂O₁.₉ on monolayer WSe₂", "family": "amorphous insulators on monolayer channels", "design": {"channel": "WSe2", "host": "Si", "guest": "Al", "share": 0.2, "nitrogen": 0}, "what": "one cell of amorphous Si₀.₈Al₀.₂O₁.₉", "formula": "Al8O76Si32", "method": "Quenched from the melt with the learned potential PET-MAD, which also gave the vibrations, and relaxed with its cell in r²SCAN (our DFT code). The gap with vibrations is from one snapshot, so its difference from the gap at rest is noisy. A gap is at Γ. It passes over one filled level for every 20 anions, and up to as many empty ones that are spread over fewer than ten atoms. The optical permittivity is from r²SCAN in VASP.", "check_against_measurements": {"summary": "This method failed its check, against 20 barriers for holes by photoemission on MoS₂ and WS₂ of one or more layers. A change of insulator was 1.31 eV off (root mean square), where 0.5 was allowed and predicting no change gives 1.28. The values were 1.0 eV off, and the worst, one each of TiO₂ and ZnO, 2.5 eV. Three changes of channel on silica were 0.95 eV off, against 0.57. Six conduction edges by internal photoemission were from 0.4 eV too low to 1.4 eV too high. These figures are from before hydrogen was tethered to the anions in the melt. The channel's gap, which the barrier for electrons subtracts, is unchecked, as are the density, the permittivity and the bonds.", "properties": {}}, "caveats": ["By our own rule, a cell is partly crystallised if its cations' strongest Bragg peak is over half a perfect crystal's. Glassy ones have 0.15 to 0.4 of it, and some lie between.", "The hybrid's gaps of these glasses can miss those of real films by about 2 eV either way. Silica's is 9.9 eV against a measured 8.9 (Afanas'ev and Stesmans, 2000)."], "quench_ps": 13.8, "partly_crystallised": false, "density_g_cm3": 2.505, "optical_permittivity_zz": 2.323, "gap_ev": {"r2scan": 5.561, "hse06": 6.7, "dielectric_dependent_pbe0": 9.377, "dielectric_dependent_pbe0_with_vibrations": 8.95}, "cations": {"Al": {"anions_around": 4.25, "median_bond_angstrom": 1.767}, "Si": {"anions_around": 4.0, "median_bond_angstrom": 1.616}}, "largest_force_left_ev_angstrom": 0.037, "structure_from_learned_potential": {"lattice_angstrom": [[11.584, 0.0, 0.0], [0.0, 11.584, 0.0], [0.0, 0.0, 11.584]], "sites_fractional": [["Al", 0.6967, 0.4249, 0.9549], ["O", 0.5029, 0.1904, 0.0177], ["O", 0.7879, 0.5854, 0.2463], ["O", 0.4422, 0.4398, 0.6329], ["O", 0.7835, 0.4904, 0.8156], ["O", 0.1552, 0.9279, 0.853], ["Si", 0.8668, 0.9883, 0.1577], ["Al", 0.4746, 0.3179, 0.105], ["O", 0.2502, 0.5585, 0.6446], ["Si", 0.6511, 0.0431, 0.3202], ["O", 0.1933, 0.5208, 0.9763], ["O", 0.9118, 0.2833, 0.3077], ["Si", 0.5946, 0.177, 0.9066], ["Si", 0.1686, 0.8146, 0.9339], ["O", 0.2551, 0.1598, 0.3589], ["O", 0.4634, 0.3787, 0.2573], ["O", 0.6615, 0.2952, 0.885], ["Si", 0.1018, 0.8726, 0.1937], ["O", 0.9537, 0.1178, 0.5858], ["O", 0.6416, 0.5472, 0.6365], ["Si", 0.4497, 0.524, 0.2814], ["Al", 0.9183, 0.4496, 0.741], ["O", 0.8564, 0.4773, 0.4304], ["O", 0.2877, 0.7888, 0.6451], ["Al", 0.5794, 0.6177, 0.5156], ["Si", 0.0821, 0.5681, 0.907], ["O", 0.977, 0.5449, 0.9966], ["O", 0.7563, 0.9992, 0.2396], ["O", 0.8763, 0.5817, 0.649], ["O", 0.1071, 0.2068, 0.2016], ["O", 0.6925, 0.9087, 0.6281], ["O", 0.9748, 0.3055, 0.9937], ["O", 0.9114, 0.1186, 0.1253], ["O", 0.118, 0.3458, 0.3766], ["Si", 0.4439, 0.1058, 0.6875], ["Si", 0.3597, 0.5093, 0.7181], ["O", 0.3185, 0.5726, 0.2597], ["O", 0.2422, 0.6765, 0.4468], ["O", 0.3154, 0.3495, 0.4724], ["Si", 0.0416, 0.313, 0.2651], ["Si", 0.3187, 0.4634, 0.9642], ["O", 0.921, 0.6814, 0.4362], ["Si", 0.215, 0.1193, 0.2299], ["O", 0.4991, 0.7372, 0.5764], ["O", 0.4215, 0.627, 0.7605], ["O", 0.0241, 0.4221, 0.1798], ["Si", 0.4328, 0.8346, 0.941], ["Al", 0.4258, 0.8933, 0.3688], ["O", 0.7278, 0.7197, 0.7584], ["O", 0.3233, 0.1309, 0.1464], ["Al", 0.3795, 0.0939, 0.0125], ["Si", 0.7979, 0.0084, 0.9191], ["Si", 0.2111, 0.264, 0.4416], ["Si", 0.4353, 0.7498, 0.6977], ["O", 0.2884, 0.1163, 0.8972], ["Si", 0.532, 0.6167, 0.0406], ["O", 0.5968, 0.1649, 0.2789], ["O", 0.7012, 0.3758, 0.3089], ["Si", 0.1629, 0.0684, 0.872], ["Si", 0.7423, 0.587, 0.7182], ["Si", 0.0875, 0.1065, 0.6227], ["O", 0.4158, 0.5577, 0.9956], ["Si", 0.7811, 0.8402, 0.7089], ["O", 0.1052, 0.1258, 0.7586], ["O", 0.6474, 0.5689, 0.9825], ["O", 0.9667, 0.9063, 0.2152], ["O", 0.4955, 0.5483, 0.4085], ["O", 0.899, 0.3136, 0.6897], ["O", 0.3033, 0.7792, 0.9421], ["O", 0.1419, 0.9781, 0.5897], ["O", 0.744, 0.1317, 0.6591], ["O", 0.539, 0.2979, 0.4837], ["O", 0.1176, 0.8474, 0.0584], ["O", 0.1558, 0.2067, 0.5548], ["O", 0.3732, 0.783, 0.2905], ["O", 0.608, 0.3856, 0.0892], ["Si", 0.82, 0.3513, 0.3874], ["O", 0.5091, 0.1361, 0.8043], ["O", 0.5187, 0.7526, 0.0154], ["Si", 0.8503, 0.2111, 0.6111], ["Si", 0.9414, 0.6911, 0.5734], ["O", 0.3432, 0.0069, 0.6927], ["O", 0.8085, 0.4271, 0.0722], ["O", 0.5345, 0.0579, 0.5934], ["O", 0.5497, 0.9491, 0.3235], ["O", 0.8922, 0.8066, 0.6312], ["O", 0.5431, 0.58, 0.1837], ["O", 0.7028, 0.6605, 0.4447], ["O", 0.8825, 0.1187, 0.9018], ["O", 0.1762, 0.984, 0.2362], ["O", 0.6709, 0.0629, 0.9311], ["O", 0.47, 0.8364, 0.8003], ["O", 0.3428, 0.3568, 0.0465], ["O", 0.0876, 0.1026, 0.985], ["Si", 0.2739, 0.9345, 0.5971], ["Si", 0.8122, 0.6049, 0.3817], ["O", 0.1501, 0.755, 0.2576], ["O", 0.7071, 0.0509, 0.4489], ["O", 0.3351, 0.9349, 0.4755], ["O", 0.8296, 0.9342, 0.0337], ["Si", 0.9655, 0.1657, 0.0041], ["O", 0.4359, 0.958, 0.9973], ["Si", 0.6714, 0.0388, 0.582], ["Si", 0.4258, 0.3258, 0.555], ["Si", 0.211, 0.6734, 0.5799], ["Al", 0.5713, 0.2971, 0.3406], ["O", 0.0483, 0.4962, 0.7934], ["O", 0.7964, 0.2689, 0.495], ["O", 0.8171, 0.921, 0.8139], ["O", 0.3293, 0.4309, 0.8271], ["Al", 0.7016, 0.4779, 0.1796], ["O", 0.0988, 0.705, 0.8804], ["O", 0.0771, 0.6915, 0.602], ["Si", 0.2674, 0.6965, 0.3096], ["Si", 0.9487, 0.4262, 0.0625], ["O", 0.3862, 0.2211, 0.6379]]}, "structure_after_r2scan": {"lattice_angstrom": [[11.813, 0.179, -0.015], [0.179, 11.313, 0.105], [-0.015, 0.105, 11.565]], "sites_fractional": [["Al", 0.6911, 0.4181, 0.9495], ["O", 0.5042, 0.1822, 0.0207], ["O", 0.7793, 0.5855, 0.2477], ["O", 0.4391, 0.4493, 0.6186], ["O", 0.7846, 0.4818, 0.8139], ["O", 0.1525, 0.9343, 0.8503], ["Si", 0.8702, 0.9784, 0.1662], ["Al", 0.4846, 0.3131, 0.1056], ["O", 0.2456, 0.5634, 0.6627], ["Si", 0.6599, 0.0223, 0.3359], ["O", 0.1894, 0.5029, 0.9669], ["O", 0.9181, 0.2812, 0.3178], ["Si", 0.5898, 0.1683, 0.9064], ["Si", 0.1729, 0.815, 0.9277], ["O", 0.2467, 0.1633, 0.3591], ["O", 0.4743, 0.3733, 0.2556], ["O", 0.6555, 0.2871, 0.8824], ["Si", 0.1107, 0.8701, 0.1918], ["O", 0.9533, 0.1159, 0.5822], ["O", 0.6409, 0.5592, 0.6388], ["Si", 0.4596, 0.5217, 0.2766], ["Al", 0.9185, 0.4456, 0.7405], ["O", 0.8467, 0.4763, 0.4339], ["O", 0.2857, 0.7938, 0.641], ["Al", 0.5837, 0.6202, 0.5099], ["Si", 0.0822, 0.565, 0.9006], ["O", 0.9769, 0.5518, 0.9894], ["O", 0.767, 0.9819, 0.2559], ["O", 0.8742, 0.5803, 0.6474], ["O", 0.1059, 0.2174, 0.1972], ["O", 0.686, 0.9074, 0.6504], ["O", 0.9625, 0.3087, 0.9991], ["O", 0.9118, 0.1128, 0.1348], ["O", 0.1175, 0.3619, 0.3698], ["Si", 0.4407, 0.11, 0.6878], ["Si", 0.366, 0.5134, 0.716], ["O", 0.329, 0.5695, 0.2617], ["O", 0.246, 0.6644, 0.4538], ["O", 0.3135, 0.355, 0.4635], ["Si", 0.0383, 0.3216, 0.265], ["Si", 0.3207, 0.463, 0.9645], ["O", 0.917, 0.6807, 0.4335], ["Si", 0.2121, 0.1236, 0.229], ["O", 0.4919, 0.7544, 0.5539], ["O", 0.432, 0.6327, 0.743], ["O", 0.0047, 0.4332, 0.1813], ["Si", 0.4302, 0.8392, 0.9254], ["Al", 0.4544, 0.8608, 0.4159], ["O", 0.7382, 0.7171, 0.7725], ["O", 0.3185, 0.1317, 0.146], ["Al", 0.3719, 0.1018, 0.0099], ["Si", 0.7976, 0.0042, 0.9249], ["Si", 0.2073, 0.274, 0.4375], ["Si", 0.4316, 0.7603, 0.6832], ["O", 0.2759, 0.1301, 0.8991], ["Si", 0.521, 0.6146, 0.0278], ["O", 0.6021, 0.1461, 0.288], ["O", 0.704, 0.3667, 0.3064], ["Si", 0.1563, 0.0773, 0.8712], ["Si", 0.7433, 0.5866, 0.7207], ["Si", 0.085, 0.1166, 0.6193], ["O", 0.395, 0.5714, 0.0066], ["Si", 0.7863, 0.8393, 0.7195], ["O", 0.0997, 0.1363, 0.7555], ["O", 0.6157, 0.5545, 0.949], ["O", 0.9751, 0.8923, 0.2123], ["O", 0.5117, 0.5467, 0.4007], ["O", 0.8988, 0.3097, 0.6874], ["O", 0.3063, 0.7801, 0.9209], ["O", 0.1446, 0.9882, 0.5834], ["O", 0.746, 0.1298, 0.6679], ["O", 0.5358, 0.2954, 0.4811], ["O", 0.1324, 0.8423, 0.0573], ["O", 0.1481, 0.2224, 0.5525], ["O", 0.3892, 0.7742, 0.3176], ["O", 0.6162, 0.3763, 0.0891], ["Si", 0.819, 0.3476, 0.3894], ["O", 0.499, 0.1363, 0.8082], ["O", 0.5169, 0.7545, 0.0012], ["Si", 0.8479, 0.2069, 0.6127], ["Si", 0.9383, 0.6914, 0.5706], ["O", 0.3393, 0.015, 0.6922], ["O", 0.8009, 0.4463, 0.0634], ["O", 0.5362, 0.0632, 0.5987], ["O", 0.5686, 0.9224, 0.3543], ["O", 0.8865, 0.8084, 0.6288], ["O", 0.547, 0.5758, 0.1716], ["O", 0.7027, 0.672, 0.4449], ["O", 0.8711, 0.1223, 0.9136], ["O", 0.1696, 0.989, 0.233], ["O", 0.667, 0.0489, 0.9236], ["O", 0.4704, 0.8443, 0.785], ["O", 0.3547, 0.3547, 0.0472], ["O", 0.0787, 0.1042, 0.9839], ["Si", 0.2748, 0.9458, 0.5927], ["Si", 0.8077, 0.6085, 0.3813], ["O", 0.168, 0.7559, 0.2614], ["O", 0.7155, 0.0428, 0.4633], ["O", 0.3454, 0.9426, 0.4782], ["O", 0.8265, 0.9301, 0.0428], ["Si", 0.9581, 0.1653, 0.0117], ["O", 0.4259, 0.9626, 0.9842], ["Si", 0.6713, 0.0385, 0.5937], ["Si", 0.4225, 0.3302, 0.5464], ["Si", 0.2062, 0.6743, 0.5838], ["Al", 0.5791, 0.2847, 0.3419], ["O", 0.0453, 0.4938, 0.7887], ["O", 0.7891, 0.2648, 0.4968], ["O", 0.8325, 0.918, 0.8211], ["O", 0.3522, 0.4345, 0.8299], ["Al", 0.6994, 0.4752, 0.1805], ["O", 0.1052, 0.7043, 0.8756], ["O", 0.0731, 0.6943, 0.5964], ["Si", 0.281, 0.6944, 0.3193], ["Si", 0.9386, 0.4364, 0.0594], ["O", 0.3832, 0.2297, 0.6366]]}, "run_times": ["r²SCAN and HSE06 on the channel in our DFT code, 2 runs (3 to 12 atoms): 24 to 45 s each on 16 vCPUs (AMD EPYC, Intel Xeon).", "melt, quench and vibrations of the glass with PET-MAD, 6 runs (116 atoms): 2,184 to 2,346 s each on 4 vCPUs (AMD EPYC).", "r²SCAN relaxation of the glass in our DFT code, 6 runs (116 atoms): 107 to 225 s each on 16 vCPUs (AMD EPYC, Intel Xeon).", "levels of the glass in our DFT code, once with HSE06 and twice with dielectric-dependent PBE0, 6 runs (116 atoms): 189 to 423 s each on 16 vCPUs (AMD EPYC).", "melt and quench of the film with PET-MAD, 16 runs (157 atoms): 2,177 to 3,056 s each on 4 vCPUs (AMD EPYC).", "relaxation of the sheet on the film with PET-MAD and D3, 16 runs (193 atoms): 423 to 910 s each on 4 vCPUs (AMD EPYC).", "r²SCAN+rVV10 relaxation of the stack in our DFT code, 16 runs (193 atoms): 66 to 148 s each on 16 vCPUs (AMD EPYC, Intel Xeon)."]}